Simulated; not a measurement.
{"formula": "Ba2InPaO6", "space_group": "Fm-3m", "property": "electric field gradients and quadrupole couplings", "method": {"name": "r²SCAN", "program": "dft", "known_error": "In our tests on 74 crystals, 83 quadrupole couplings of various elements lay typically 10% from the measured ones, and within 25% four times in five, though small ones can be far off."}, "notes": ["The gradients are for atoms at rest. Vzz is the tensor's principal value of largest size. A coupling is the size of eQVzz/h, for the isotope's tabulated quadrupole moment Q (Stone, IAEA, INDC(NDS)-0833, 2021).", "Spin–orbit coupling is left out, which can move the gradients at and beside In and Pa. In our tests it moved some heavy elements' by next to nothing, and Bi's in Bi₂Se₃ by over half.", "The remaining notes are on the crystal's structure and ground state.", "Few compounds of Pa have been made, so a missing competing phase is likelier than usual.", "Where empty 5f levels set the gap, that in r²SCAN can be far narrower than a hybrid functional's, and we haven't tested it against measurement.", "With spin–orbit coupling a gap in r²SCAN is usually too narrow, so it needn't be nearer the real one than the gap without."], "structure": {"cell": {"a": 8.638}, "sites": [["Ba", "8c", 0.25, 0.25, 0.25], ["In", "4a", 0, 0, 0], ["Pa", "4b", 0.5, 0.5, 0.5], ["O", "24e", 0.2499, 0, 0]], "relaxed_in": "r²SCAN", "starting_structure": "a calculated one from the Alexandria database"}, "values": {"sites": {"Ba": {"Vzz_1e21_V_per_m2": 0.0}, "In": {"Vzz_1e21_V_per_m2": 0.0}, "Pa": {"Vzz_1e21_V_per_m2": 0.0}, "O": {"Vzz_1e21_V_per_m2": 1.6, "asymmetry": 0.0, "Vzz_axis": "along ⟨100⟩ (along its bonds to In and Pa)", "isotope": "17O", "quadrupole_coupling_size_MHz": 0.991, "highest_NQR_line_MHz": 0.297}}}, "ground_state": {"method": "r²SCAN", "program": "dft", "energy_above_hull_meV_per_atom": 0, "magnetic_order": "none"}, "notes_on_the_results": {"notes": ["Among the atoms of O, Vzz lies along 3 different directions.", "By Löwdin's projections, O's p orbital along the axis of Vzz holds 1.58 electrons, and the two across it 1.67 each on average. These counts move charge from anions to cations, so they compare only between sites with like neighbours, and to about 0.03 electron. In our tests an imbalance of under 0.2 electron followed the gradient poorly."]}, "run_times": {"this_property": ["r²SCAN single point with electric field gradients (10 atoms, 6×6×6 k-mesh): 11 s on 4 vCPUs (Intel Xeon).", "r²SCAN single point (10 atoms, 6×6×6 k-mesh): 10 s on 4 vCPUs (Intel Xeon).", "Together these used 84 vCPU-seconds."]}}